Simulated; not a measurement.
{"formula": "CdGeAs2", "space_group": "I-42d", "property": "point defect", "of": {"defect": "Ge on Cd's site"}, "method": {"name": "r²SCAN+rVV10 supercell at one k-point, searched from several starting structures in PBEsol, corrected for its size, and set against HSE06's band edges", "program": "VASP 6.6.1, with our DFT code for the band edges and the permittivity, and pydefect 0.10.1 for the correction", "known_error": "This sort of defect wasn't checked systematically, but donors' levels deeper than 0.1 eV were 0.4 eV from measured ones on average, and anion vacancies' 0.6 eV; formation energies were 0.5 eV off for Schottky and Frenkel pairs, nearly all in halides, and a like calculation of neutral oxygen vacancies was 0.8 eV off."}, "caution": "Some of these results are doubtful; see the notes after them.", "values": {"host_band_gap_eV": 0.52, "stable_charges": [2, 1, 0], "further_charges_may_be_stable": true, "transition_levels": [{"charges": "+2/+1", "above_valence_band_eV": 0.39, "below_conduction_band_eV": 0.14}, {"charges": "+1/0", "above_valence_band_eV": null, "below_conduction_band_eV": null}], "formation_energy_with_fermi_level_at_valence_band_top_eV": {"+2": 0.4, "+1": 0.78, "0": null}, "formation_energy_with_fermi_level_in_mid_gap_eV": 0.92, "growth_for_these_energies": {"favours_the_defect": "most", "chemical_potentials_from_elements_at_0_K_eV": {"Ge": 0.0, "Cd": -0.31}, "in_equilibrium_with": ["solid GeAs from the Materials Project"]}, "opposite_growth": {"chemical_potentials_from_elements_at_0_K_eV": {"Ge": -0.12, "Cd": -0.17}, "in_equilibrium_with": ["solid CdAs from the Materials Project"], "adds_to_formation_energy_eV": 0.25}, "unpaired_electrons": {"+2": 0, "+1": 1}}, "structure": {"cell": {"a": 5.957, "c": 11.236}, "sites": [["Cd", "4a", 0, 0, 0], ["Ge", "4b", 0, 0, 0.5], ["As", "8d", 0.2784, 0.25, 0.125]], "relaxed_in": "r²SCAN+rVV10", "starting_structure": "a calculated one from the Materials Project"}, "ground_state": {"method": "r²SCAN+rVV10", "program": "our DFT code", "energy_above_hull_meV_per_atom": 0, "magnetic_order": "none"}, "notes_on_the_results": {"notes": ["Charges from +2 to −2 were calculated, in a supercell of 48 atoms whose images lie 11.0 Å apart. There, at one mean-value k-point, away from Γ, VASP relaxed 16 defect structures with PBEsol, and then, with r²SCAN+rVV10, the best at each charge that the defect held. A relaxation stops, often at its first step in the second functional, once it is predicted to gain under 4 meV more in the first or 8 meV in the second, and that gain is counted. One that runs out of steps may have up to 50 meV left. The size correction (after Kumagai and Oba) uses a static permittivity of 15.2 to 15.7 by axis, from our DFT code's perturbation theory with r²SCAN. That functional gives this crystal a direct gap of only 0.18 eV, so the permittivity is a rough one, from a coarse k-mesh that avoids the points of high symmetry.", "Aligned by the mean electrostatic potential, HSE06's valence-band top lies 0.15 eV below r²SCAN+rVV10's, and its conduction-band bottom 0.21 eV above r²SCAN+rVV10's, whose gap is 0.16 eV with the supercell's settings. Unless it is said below, a deep level stays put while those edges move, so its depth changes by that edge's shift.", "The level (+1/0) isn't given: a further electron may well be held like the one before it, but this method can't show how deeply. It isn't known whether the defect can turn negative.", "At a charge of +2, it has 4 As at 2.52 Å, where Cd had 4 As at 2.63 Å. At a charge of +1, with one unpaired electron and 48% of the atoms' spin on one Ge and two As, it has 4 As at 2.57 Å, where Cd had 4 As at 2.63 Å.", "These further numbers aren't settled. By r²SCAN+rVV10's own states, at +2, +1, 0, −1 and −2, (+1/0) lies 0.04 eV inside the conduction band.", "These numbers aren't settled, and are only for information. With the Fermi level at the valence-band top, the formation energy came out at 1.30 eV or less at a charge of 0. A bound isn't a run's energy, but that of the next charge with a weakly bound carrier added.", "With the Fermi level at the valence-band top, the formation energy is 2.82 eV at a charge of −1 and 3.83 eV at −2. By these runs those charges are never stable, and in a larger cell the defect may not keep them.", "Places off the site weren't searched at a charge of +2, and so small an ion may lie lower at one. Only the nearest neighbours are listed, so longer bonds may be left out.", "The remaining notes are on the crystal's structure and ground state.", "In r²SCAN+rVV10, a gap as narrow as this crystal's is often half the real one, or less."]}, "run_times": {"this_property": ["Our DFT code, r²SCAN single point, 2 runs (8 atoms): 5 s (75 k-points) and 8 s (200 k-points) on 4 vCPUs (AMD EPYC).", "Our DFT code, r²SCAN single point with band energies, 4 runs (8 atoms): from 6 s (147 k-points, bands at 3 k-points) to 13 s (5×5×5 k-mesh, bands at 4 k-points) on 4 vCPUs (AMD EPYC), summing to 39 s.", "Our DFT code, HSE06 single point (8 atoms, 75 k-points): 23 s on 16 vCPUs (AMD EPYC).", "Our DFT code, HSE06 single point with band energies (8 atoms, 75 k-points, bands at 3 k-points): 57 s on 16 vCPUs (AMD EPYC).", "Our DFT code, r²SCAN DFPT permittivity and Born charges with their ground state (8 atoms, 75 k-points): 13 min on 4 vCPUs (AMD EPYC).", "Our DFT code, r²SCAN DFPT Γ-point phonons with their ground state (8 atoms, 75 k-points): 9.9 min on 16 vCPUs (AMD EPYC).", "pydefect, finite-size charge corrections, 16 runs: 2 to 3 s each on 4 vCPUs (AMD EPYC), summing to 37 s.", "Its runs, timed or not, include those on the perfect crystal, and any on an element, but not those behind its hull of competing phases."]}}